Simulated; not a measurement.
{"formula": "MgRuF6", "space_group": "R-3", "property": "effective masses", "method": {"name": "r²SCAN without spin–orbit coupling or phonons, as the bare bands' conductivity masses, averaged over each edge's carriers at 300 K", "program": "The DFT code and BoltzTraP2 26.3.1", "known_error": "We have no test on magnets or on bands as narrow as its electrons' and holes', whose masses depend strongly on the functional, and whose real carriers often hop as small polarons."}, "notes": ["A carrier's mass is the harmonic mean over directions.", "The distance to the next band is the least at one k-point, among the states within 0.1 eV of the edge.", "The masses are averaged over magnetic domains.", "The moments are held in their order, which a real crystal may have lost at 300 K. Another order, even of nearly the same energy, can halve or double a heavy mass.", "Values are capped at 50 mₑ. A heavier mass is only rough, and the interpolation's noise can make it far too light.", "The remaining notes are on the crystal's structure and ground state.", "r²SCAN can choose the wrong magnetic order, or give one to a crystal that really has none."], "caution": "Some of these results are doubtful; see the notes after them.", "structure": {"cell": {"a": 5.036, "c": 13.68}, "sites": [["Mg", "3a", 0, 0, 0], ["Ru", "3b", 0, 0, 0.5], ["F", "18f", 0.0075, 0.378, 0.2493]], "relaxed_in": "r²SCAN", "starting_structure": "a calculated one, made by putting other elements into a structure from the Materials Project or the Crystallography Open Database and relaxing it with the learned potential PET-OMat"}, "values": {"electron_mass_mₑ": 41, "electron_masses_by_direction_mₑ": {"in the ab plane": "over 50", "along c": 21}, "electron_density_of_states_mass_mₑ": 27, "effective_density_of_conduction_states_at_300_K_per_cm3": 3.4e+21, "distance_to_the_next_conduction_band_of_its_spin_eV": 0.0, "hole_mass_mₑ": 46, "hole_masses_by_direction_mₑ": {"in the ab plane": "over 50", "along c": 21}, "hole_density_of_states_mass_mₑ": 25, "effective_density_of_valence_states_at_300_K_per_cm3": 3.1e+21, "distance_to_the_next_valence_band_of_its_spin_eV": 0.71}, "ground_state": {"method": "r²SCAN", "program": "dft", "energy_above_hull_meV_per_atom": 0, "magnetic_order": "antiferromagnetic", "kind_of_order_is_decided_in_this_method": false}, "notes_on_the_results": {"notes": ["Electrons: 73 mₑ in the ab plane and 21.4 along c, with a harmonic mean of 40.5. Their density-of-states mass, with all bands and valleys, is 26.6 mₑ. At the edge's own wavevector, the next band of its spin lies 0.07 eV higher. Among the states within 0.1 eV of the edge, that vertical distance falls to zero.", "Holes: 110 mₑ in the ab plane and 21.3 along c, with a harmonic mean of 45.5. Their density-of-states mass, with all bands and valleys, is 24.9 mₑ. At the edge's own wavevector, the next band of its spin lies 0.73 eV lower. Among the states within 0.1 eV of the edge, that vertical distance falls to about 0.71 eV.", "The gap of these bands, 0.70 eV, is well under HSE06's, 2.54, so their edges may be other states than the real ones, or have other shapes.", "The magnetic cell is twice as large as the crystal's primitive cell. That folds the bands, so the next band can be the same one, brought from another wavevector.", "The remaining notes are on the crystal's structure and ground state.", "The magnetic order is undecided, since the lowest states are too close to rank with confidence.", "A distortion to a lower symmetry strains the crystal by up to 1.0% and shifts atoms by up to 0.03 Å, which is averaged out in the structure that is given.", "Without a U, the gap in r²SCAN of a compound with moments on an open d shell can be several times too narrow.", "The ground state leaves out spin–orbit coupling, which is strong on Ru, and can change or remove the moments, and with them the order and any gap."]}, "run_times": {"this_property": ["r²SCAN single point with band energies, 5 runs (16 atoms, 210 k-points, spin-polarised): from 15 s (bands at 1 k-point) to 46 s (bands at 320 k-points) on 16 vCPUs (AMD EPYC), summing to 2.2 min.", "BoltzTraP2, band interpolation and Boltzmann transport (16 atoms, 6 bands, 252 irreducible k-points): 5 s on 4 vCPUs (Intel Xeon).", "Together these used 36 vCPU-minutes."]}}